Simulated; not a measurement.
{"formula": "C17H14ClNO2", "space_group": "P-1", "property": "electric field gradients and quadrupole couplings", "method": {"name": "r²SCAN+rVV10", "program": "dft", "known_error": "In our tests on 74 crystals, 83 quadrupole couplings of various elements lay typically 10% from the measured ones, and within 25% four times in five, though small ones can be far off."}, "notes": ["The gradients are for atoms at rest. Vzz is the tensor's principal value of largest size. A coupling is the size of eQVzz/h, for the isotope's tabulated quadrupole moment Q (Stone, IAEA, INDC(NDS)-0833, 2021). A site's number counts its element's sites in the structure's order.", "Our tests had no ²H, and no ¹⁴N in a molecule. Where water or a CH₃, NH₃ or NH₄ group turns, a measured coupling is an average, and can be far smaller.", "The remaining notes are on the crystal's structure and ground state.", "In a crystal of molecules, the gap in r²SCAN+rVV10 was typically 35 to 45% narrower than by G₀W₀ in our tests."], "caution": "Some of these results are doubtful; see the notes after them.", "values": {"sites": {"C1": {"Vzz_1e21_V_per_m2": 2.77, "asymmetry": 0.02}, "C2": {"Vzz_1e21_V_per_m2": 2.68, "asymmetry": 0.21}, "C3": {"Vzz_1e21_V_per_m2": -3.55, "asymmetry": 0.72}, "C4": {"Vzz_1e21_V_per_m2": 1.88, "asymmetry": 0.31}, "C5": {"Vzz_1e21_V_per_m2": 2.41, "asymmetry": 0.21}, "C6": {"Vzz_1e21_V_per_m2": 1.14, "asymmetry": 0.34}, "C7": {"Vzz_1e21_V_per_m2": -3.2, "asymmetry": 0.91}, "C8": {"Vzz_1e21_V_per_m2": 2.14, "asymmetry": 0.36}, "C9": {"Vzz_1e21_V_per_m2": 2.71, "asymmetry": 0.23}, "C10": {"Vzz_1e21_V_per_m2": 2.63, "asymmetry": 0.39}, "C11": {"Vzz_1e21_V_per_m2": 2.62, "asymmetry": 0.21}, "C12": {"Vzz_1e21_V_per_m2": 4.04, "asymmetry": 0.19}, "C13": {"Vzz_1e21_V_per_m2": 2.66, "asymmetry": 0.06}, "C14": {"Vzz_1e21_V_per_m2": 2.36, "asymmetry": 0.26}, "C15": {"Vzz_1e21_V_per_m2": 2.8, "asymmetry": 0.06}, "C16": {"Vzz_1e21_V_per_m2": 2.79, "asymmetry": 0.06}, "C17": {"Vzz_1e21_V_per_m2": -3.64, "asymmetry": 0.58}, "H1": {"Vzz_1e21_V_per_m2": 2.95, "asymmetry": 0.06, "isotope": "2H", "quadrupole_coupling_size_MHz": 0.204, "highest_NQR_line_MHz": 0.156}, "H2": {"Vzz_1e21_V_per_m2": 2.87, "asymmetry": 0.05, "isotope": "2H", "quadrupole_coupling_size_MHz": 0.198, "highest_NQR_line_MHz": 0.152}, "H3": {"Vzz_1e21_V_per_m2": 2.9, "asymmetry": 0.06, "isotope": "2H", "quadrupole_coupling_size_MHz": 0.2, "highest_NQR_line_MHz": 0.153}, "H4": {"Vzz_1e21_V_per_m2": 2.82, "asymmetry": 0.04, "isotope": "2H", "quadrupole_coupling_size_MHz": 0.195, "highest_NQR_line_MHz": 0.148}, "H5": {"Vzz_1e21_V_per_m2": 2.75, "asymmetry": 0.03, "isotope": "2H", "quadrupole_coupling_size_MHz": 0.19, "highest_NQR_line_MHz": 0.144}, "H6": {"Vzz_1e21_V_per_m2": 2.84, "asymmetry": 0.06, "isotope": "2H", "quadrupole_coupling_size_MHz": 0.196, "highest_NQR_line_MHz": 0.15}, "H7": {"Vzz_1e21_V_per_m2": 2.84, "asymmetry": 0.04, "isotope": "2H", "quadrupole_coupling_size_MHz": 0.196, "highest_NQR_line_MHz": 0.149}, "H8": {"Vzz_1e21_V_per_m2": 2.87, "asymmetry": 0.05, "isotope": "2H", "quadrupole_coupling_size_MHz": 0.199, "highest_NQR_line_MHz": 0.152}, "H9": {"Vzz_1e21_V_per_m2": 2.86, "asymmetry": 0.06, "isotope": "2H", "quadrupole_coupling_size_MHz": 0.198, "highest_NQR_line_MHz": 0.151}, "H10": {"Vzz_1e21_V_per_m2": 2.84, "asymmetry": 0.06, "isotope": "2H", "quadrupole_coupling_size_MHz": 0.196, "highest_NQR_line_MHz": 0.15}, "H11": {"Vzz_1e21_V_per_m2": 2.89, "asymmetry": 0.06, "isotope": "2H", "quadrupole_coupling_size_MHz": 0.2, "highest_NQR_line_MHz": 0.153}, "H12": {"Vzz_1e21_V_per_m2": 2.58, "asymmetry": 0.07, "isotope": "2H", "quadrupole_coupling_size_MHz": 0.178, "highest_NQR_line_MHz": 0.137}, "H13": {"Vzz_1e21_V_per_m2": 2.6, "asymmetry": 0.08, "isotope": "2H", "quadrupole_coupling_size_MHz": 0.18, "highest_NQR_line_MHz": 0.139}, "H14": {"Vzz_1e21_V_per_m2": 2.82, "asymmetry": 0.07, "isotope": "2H", "quadrupole_coupling_size_MHz": 0.195, "highest_NQR_line_MHz": 0.149}, "O1": {"Vzz_1e21_V_per_m2": 19.6, "asymmetry": 0.95, "isotope": "17O", "quadrupole_coupling_size_MHz": 12.1, "highest_NQR_line_MHz": 3.23}, "O2": {"Vzz_1e21_V_per_m2": 14.6, "asymmetry": 0.38, "isotope": "17O", "quadrupole_coupling_size_MHz": 9.05, "highest_NQR_line_MHz": 2.64}, "N": {"Vzz_1e21_V_per_m2": -10.8, "asymmetry": 0.85, "isotope": "14N", "quadrupole_coupling_size_MHz": 5.33, "highest_NQR_line_MHz": 5.13}, "Cl": {"Vzz_1e21_V_per_m2": 34.8, "asymmetry": 0.11, "Vzz_axis": "towards a neighbouring C", "isotope": "35Cl", "quadrupole_coupling_size_MHz": 68.7, "highest_NQR_line_MHz": 34.4}}}, "structure": {"cell": {"a": 5.795, "b": 6.916, "c": 17.184, "alpha": 93.9, "beta": 98.11, "gamma": 95.2}, "sites": [["C", "2i", 0.0095, 0.222, 0.2892], ["C", "2i", 0.0728, 0.7704, 0.7904], ["C", "2i", 0.0798, 0.3006, 0.1605], ["C", "2i", 0.076, 0.2842, 0.7215], ["C", "2i", 0.1007, 0.2471, 0.5744], ["C", "2i", 0.1511, 0.7327, 0.453], ["C", "2i", 0.1795, 0.2358, 0.6572], ["C", "2i", 0.2322, 0.2443, 0.7891], ["C", "2i", 0.2294, 0.257, 0.8707], ["C", "2i", 0.242, 0.2853, 0.3196], ["C", "2i", 0.31, 0.3708, 0.1896], ["C", "2i", 0.3429, 0.2651, 0.4034], ["C", "2i", 0.3891, 0.3629, 0.2693], ["C", "2i", 0.3885, 0.8916, 0.1936], ["C", "2i", 0.3959, 0.8789, 0.1128], ["C", "2i", 0.4167, 0.1953, 0.9188], ["C", "2i", 0.424, 0.1715, 0.7596], ["H", "2i", 0.09, 0.6565, 0.2794], ["H", "2i", 0.108, 0.8351, 0.6721], ["H", "2i", 0.0846, 0.3131, 0.8953], ["H", "2i", 0.1677, 0.6108, 0.4898], ["H", "2i", 0.2298, 0.8641, 0.4895], ["H", "2i", 0.2523, 0.8221, 0.8145], ["H", "2i", 0.2504, 0.7134, 0.4043], ["H", "2i", 0.2451, 0.9499, 0.2183], ["H", "2i", 0.2542, 0.9293, 0.0737], ["H", "2i", 0.4253, 0.4294, 0.1505], ["H", "2i", 0.4182, 0.2033, 0.9821], ["H", "2i", 0.4383, 0.1351, 0.4075], ["H", "2i", 0.4655, 0.3926, 0.4267], ["H", "2i", 0.4304, 0.5842, 0.7076], ["O", "2i", 0.1577, 0.2474, 0.4499], ["O", "2i", 0.3939, 0.1679, 0.6792], ["N", "2i", 0.2576, 0.237, 0.5281], ["Cl", "2i", 0.0192, 0.7016, 0.9399]], "relaxed_in": "r²SCAN+rVV10", "starting_structure": "a measured one from the Crystallography Open Database"}, "ground_state": {"method": "r²SCAN+rVV10", "program": "dft", "energy_above_hull_meV_per_atom": 291, "magnetic_order": "none"}, "notes_on_the_results": {"notes": ["By Löwdin's projections, Cl's p orbital along the axis of Vzz holds 1.28 electrons, and the two across it 1.94 each on average. These counts move charge from anions to cations, so they compare only between sites with like neighbours, and to about 0.03 electron. In our tests such counts followed large changes of a gradient, but not always those of about 10%.", "Where the asymmetry is near 1, Vzz's sign and axis say little."]}, "run_times": {"this_property": ["r²SCAN+rVV10 single point with electric field gradients (70 atoms, 70 k-points): 26 s on 16 vCPUs (AMD EPYC).", "r²SCAN+rVV10 single point (70 atoms, 70 k-points): 40 s on 16 vCPUs (AMD EPYC).", "Together these used 18 vCPU-minutes."]}}